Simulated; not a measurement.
{"formula": "YRhZnGe2", "space_group": "I-4m2", "property": "relaxed structure and formation energy", "method": {"name": "r²SCAN", "program": "dft", "known_error": "On alloys and other crystals with few anions or none in our tests, it missed measured formation enthalpies by 0.05 eV per atom and volumes by 1.5% on average. Its competing phases and elements may have used any of our builds. Put on one zero, their energies agreed within 0.13 meV per atom in nine of ten, but about one magnetic run in fifty ended in another state."}, "notes": ["A learned potential took the relaxation's first steps, and DFT finished it. No distortion of lower symmetry was looked for, except any that an order of spins or orbitals brings, so the crystal may be unstable against one.", "The hull is built from a list of measured and predicted phases of these elements, in the same method. Most of those were relaxed by a learned potential and then loosely by DFT, which in a few left the potential's cell as it was.", "In our tests the cohesive energies of 22 transition metals missed by 0.4 eV per atom on average, and a compound carries its elements' errors in proportion.", "The states at the Fermi level are averaged over about 0.1 eV.", "The formation energy is relative to hcp Y (ferromagnetic in r²SCAN, unlike the real metal; the moments lower that metal by about 40 meV per Y atom), fcc Rh, hcp Zn and diamond Ge.", "Our list of phases has no other structure of this formula, so none was compared."], "values": {"formation_energy_eV_per_atom": -0.701, "energy_above_hull_meV_per_atom": 33, "cohesive_energy_eV_per_atom": 4.46, "band_gap_eV": 0.0, "states_at_fermi_level_per_eV_per_atom": 0.33, "unenhanced_sommerfeld_coefficient_mJ_per_K2_per_mol_of_atoms": 0.77, "density_g_per_cm3": 7.63, "volume_Å3_per_atom": 17.52, "magnetic_order": "none", "dimensions_of_bonding": 3, "is_polar": false, "nearest_neighbours_Å": {"Ge–Ge": 2.46, "Rh–Ge": 2.49, "Zn–Ge": 2.49, "Y–Ge": 3.1}, "neighbours": {"Y": "8 Ge at 3.10 Å, 4 Rh at 3.37 Å and 4 Zn at 3.37 Å", "Rh": "4 Ge at 2.49 Å, 4 Zn at 2.85 Å and 4 Y at 3.37 Å", "Zn": "4 Ge at 2.49 Å, 4 Rh at 2.85 Å and 4 Y at 3.37 Å", "Ge": "1 Ge at 2.46 Å, 2 Rh at 2.49 Å, 2 Zn at 2.49 Å and 4 Y at 3.10 Å"}, "lowest_mixture_of_other_formulas": [{"formula": "YRhGe2", "space_group": "Immm", "share_of_atoms": 0.681, "formation_energy_eV_per_atom": -0.895, "structure_is_by_analogy": true}, {"formula": "Rh2Zn11", "space_group": "I-43m", "share_of_atoms": 0.193, "formation_energy_eV_per_atom": -0.275, "structure_is_from": "the Materials Project"}, {"formula": "Y4Zn5Ge6", "space_group": "Cmc2_1", "share_of_atoms": 0.111, "formation_energy_eV_per_atom": -0.639, "structure_is_from": "the Materials Project"}, {"formula": "Ge", "share_of_atoms": 0.015}], "energy_above_that_mixture_meV_per_atom": 33}, "structure": {"cell": {"a": 4.027, "c": 10.8}, "sites": [["Y", "2a", 0, 0, 0], ["Rh", "2c", 0, 0.5, 0.25], ["Zn", "2d", 0, 0.5, 0.75], ["Ge", "4e", 0, 0, 0.3861]], "relaxed_in": "r²SCAN", "before_relaxation": {"source": "a calculated one from the Alexandria database", "space_group": "I-4m2", "cell": {"a": 4.046, "c": 10.934}, "sites": [["Y", "2a", 0, 0, 0], ["Rh", "2c", 0, 0.5, 0.25], ["Zn", "2d", 0, 0.5, 0.75], ["Ge", "4e", 0, 0, 0.3869]]}}, "notes_on_the_results": {"notes": ["No lower state came from starting with parallel or opposed spins."]}, "run_times": {"relaxation_and_ground_state": ["The learned potential PET-MAD, first guess at the structure, which DFT may not use (5 atoms): 16 s on 4 vCPUs (AMD EPYC).", "r²SCAN single point, 10 runs: from 5 s (5 atoms, 392 k-points, light settings) to 23 s (10 atoms, 200 k-points, spin-polarised, light settings) on 4 vCPUs, summing to 1.9 min.", "r²SCAN single point (10 atoms, 288 k-points, spin-polarised, light settings): 14 s on 16 vCPUs (AMD EPYC).", "r²SCAN relaxation, 2 runs (5 atoms, 5 steps): 13 s (512 k-points) and 14 s (972 k-points) on 4 vCPUs (AMD EPYC).", "r²SCAN single point with band energies (5 atoms, 512 k-points, bands at 210 k-points): 15 s on 4 vCPUs (AMD EPYC).", "Together these used 15 vCPU-minutes."]}}